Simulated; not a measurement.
{"formula": "CaBi2O5", "space_group": "C2/c", "property": "effective masses", "method": {"name": "r²SCAN without spin–orbit coupling or phonons, as the bare bands' conductivity masses, averaged over each edge's carriers at 300 K", "program": "The DFT code and BoltzTraP2 26.3.1"}, "notes": ["A carrier's mass is the harmonic mean over directions.", "The distance to the next band is the least at one k-point, among the states within 0.1 eV of the edge.", "A density-of-states mass gives the effective density of states at 300 K, and can lie under the conductivity mass where a band isn't parabolic.", "Coordinates of k are in the reciprocal axes of the conventional cell."], "caution": "Some of these results are doubtful; see the notes after them.", "values": {"electron_mass_mₑ": 2.4, "electron_masses_by_direction_mₑ": {"at 7° from the normal to the bc plane": 1.8, "along b": 2.3, "at 7° from c": 4.5}, "electron_density_of_states_mass_mₑ": 2.2, "effective_density_of_conduction_states_at_300_K_per_cm3": 8e+19, "conduction_bottom_at": "zone-boundary point k = (1, 0, 0)", "distance_to_the_next_conduction_band_eV": 0.05, "hole_mass_mₑ": 2.4, "hole_masses_by_direction_mₑ": {"along a": 1.7, "along b": 1.8, "along c": 12}, "hole_density_of_states_mass_mₑ": 2.7, "effective_density_of_valence_states_at_300_K_per_cm3": 1.1e+20, "valence_top_at": "Γ", "distance_to_the_next_valence_band_eV": 0.0}, "structure": {"cell": {"a": 12.846, "b": 11.474, "c": 11.177, "beta": 90.48}, "sites": [["Ca", "4e", 0, 0.1771, 0.25], ["Ca", "8f", 0.1659, 0.3601, 0.0715], ["Bi", "8f", 0.0033, 0.1419, 0.9424], ["Bi", "8f", 0.1613, 0.3656, 0.4316], ["Bi", "8f", 0.167, 0.3189, 0.7519], ["O", "4e", 0, 0.7386, 0.25], ["O", "8f", 0.0024, 0.2937, 0.4271], ["O", "8f", 0.0055, 0.0411, 0.1055], ["O", "8f", 0.1626, 0.4438, 0.6168], ["O", "8f", 0.1589, 0.2024, 0.5936], ["O", "8f", 0.1619, 0.2031, 0.9078], ["O", "8f", 0.1591, 0.4473, 0.8809], ["O", "8f", 0.1784, 0.2375, 0.2479]], "relaxed_in": "r²SCAN", "starting_structure": "a calculated one from the Materials Project"}, "ground_state": {"method": "r²SCAN", "program": "dft", "energy_above_hull_meV_per_atom": 93, "magnetic_order": "none"}, "notes_on_the_results": {"notes": ["The gap of these bands, 0.16 eV, is well under HSE06's with spin–orbit coupling, 0.46, so their edges may be other states than the real ones, or have other shapes.", "The remaining notes are on the crystal's structure and ground state.", "Another structure of this formula, one from the Materials Project in space group Pbca, lies 85 meV per atom below the crystal.", "The ground state's band edges weren't searched for again with spin–orbit coupling, so its gap with that may be too wide.", "In r²SCAN, a gap as narrow as this crystal's is often half the real one, or less."], "on_the_method": {"known_error": "These bands' gap is far from HSE06's, which our tests don't cover, and a light band's mass can then be off by a factor of two or more."}}, "run_times": {"this_property": ["r²SCAN single point with band energies, 6 runs (48 atoms, 32 k-points): from 25 s (bands at 19 k-points) to 2.9 min (bands at 258 k-points) on 16 vCPUs, summing to 11 min.", "BoltzTraP2, band interpolation and Boltzmann transport (48 atoms, 4 bands, 441 irreducible k-points): 7 s on 4 vCPUs (Intel Xeon).", "Together these used 2.9 vCPU-hours."]}}